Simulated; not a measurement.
{"material": "amorphous Co₅₅B₂₂Hf₁₈Sc₅", "nominal_atomic_percent": {"B": 22.0, "Co": 55.0, "Hf": 18.0, "Sc": 5.0}, "how_its_cells_were_made": "The learned potential PET-OMat-S 1.0 cooled 4 melts of about 100 atoms (starting temperature 3800 to 4300 K) at 110 to 120 K/ps, with its pressure corrected to DFT's, to 45% of their starting temperature, and then to 300 K in a few ps. VASP, in r²SCAN at one k-point, with collinear spin from a ferromagnetic start, then relaxed each glass's atoms and volume at 0 K. So fast a quench leaves more disorder than a real glass has, and the composition may really crystallise or unmix.", "cell": "Number 3 of 4. One cell's values scatter about the glass's.", "atoms_in_the_cell": {"B": 22, "Co": 55, "Hf": 18, "Sc": 5}, "structure": {"method": "A learned potential's quench, relaxed in r²SCAN by VASP.", "cubic_cell_side_angstrom": 10.556, "positions_angstrom": {"B": [[1.34, 2.33, 1.53], [6.77, 3.66, 4.71], [4.34, 0.5, 0.6], [1.5, 1.2, 8.95], [1.22, 9.98, 5.06], [6.85, 5.98, 1.35], [6.9, 9.65, 6.1], [6.75, 5.65, 10.02], [2.92, 3.6, 4.09], [9.08, 2.89, 7.8], [4.89, 9.76, 3.58], [4.48, 1.84, 9.37], [1.29, 2.7, 6.2], [10.29, 10.19, 4.15], [4.23, 8.18, 7.2], [1.94, 10.17, 8.18], [5.7, 5.35, 4.47], [9.22, 7.04, 8.33], [2.24, 4.39, 8.14], [0.48, 7.45, 2.92], [7.21, 9.32, 9.77], [1.14, 4.32, 6.81]], "Co": [[8.61, 0.8, 3.39], [6.73, 2.5, 2.63], [8.15, 1.76, 0.89], [2.6, 9.04, 6.33], [0.45, 5.68, 1.99], [7.47, 7.95, 0.95], [5.06, 8.98, 5.45], [7.09, 4.07, 0.58], [8.34, 9.18, 7.65], [8.13, 5.03, 5.2], [10.54, 5.25, 8.19], [3.23, 0.01, 4.58], [1.95, 3.93, 2.4], [10.44, 0.71, 1.96], [9.92, 3.7, 6.08], [0.7, 7.03, 9.46], [7.26, 7.32, 9.07], [5.17, 6.63, 8.07], [8.85, 10.03, 0.87], [2.18, 0.52, 1.43], [3.54, 5.52, 3.96], [5.15, 2.63, 6.98], [6.94, 0.58, 7.34], [9.24, 8.56, 9.69], [1.17, 9.41, 2.82], [0.28, 8.07, 4.78], [2.72, 8.4, 8.7], [6.93, 4.76, 2.98], [3.12, 4.2, 6.21], [4.58, 6.69, 5.68], [5.51, 2.22, 0.62], [9.64, 6.5, 6.25], [3.72, 9.51, 2.01], [10.36, 0.28, 8.47], [9.24, 9.06, 2.92], [7.0, 9.11, 3.92], [6.0, 8.94, 7.88], [1.53, 0.77, 6.62], [3.28, 2.06, 5.5], [0.23, 1.75, 10.49], [0.5, 2.72, 8.08], [9.29, 3.31, 9.72], [3.16, 0.33, 9.61], [3.06, 2.4, 0.31], [5.8, 4.81, 6.48], [2.93, 2.43, 8.15], [5.78, 0.24, 9.59], [2.92, 6.21, 9.48], [4.89, 3.47, 4.46], [8.61, 2.89, 4.31], [8.36, 0.46, 9.42], [5.15, 6.33, 0.22], [7.48, 2.88, 6.47], [8.82, 9.14, 5.35], [10.19, 7.89, 1.16]], "Hf": [[7.06, 7.23, 6.0], [1.36, 4.19, 10.36], [0.85, 5.25, 4.46], [4.56, 4.51, 1.82], [5.48, 7.39, 2.83], [4.71, 8.66, 10.27], [8.62, 6.67, 3.19], [6.18, 1.07, 4.83], [7.92, 5.04, 7.92], [3.98, 1.7, 2.74], [4.25, 0.15, 7.34], [9.39, 0.98, 6.2], [2.77, 7.98, 4.1], [1.02, 1.74, 3.99], [6.91, 2.45, 9.04], [4.53, 4.3, 9.09], [0.26, 8.69, 7.32], [6.43, 10.41, 1.7]], "Sc": [[9.12, 5.86, 0.07], [1.05, 9.54, 10.42], [9.63, 3.49, 2.04], [2.54, 6.99, 1.31], [2.32, 6.5, 6.97]]}}, "density": {"method": "The volume that VASP's r²SCAN gave after the learned potential's quench.", "known_error": "Against 31 measured amorphous metals it was 3% high on average, and its root-mean-square error in a change was 9%.", "g_per_cm3": 9.76}}